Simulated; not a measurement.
{"formula": "TaCr2Pt8", "space_group": "Immm", "property": "relaxed structure and formation energy", "method": {"name": "r²SCAN", "program": "our DFT code", "known_error": "On magnetic metals in our tests, it missed measured formation enthalpies by 0.08 eV per atom and volumes by 2% on average. Its competing phases and elements may have used any of our builds. Put on one zero, their energies agreed within 0.13 meV per atom in nine of ten, but about one magnetic run in fifty ended in another state."}, "notes": ["A learned potential took the relaxation's first steps, and DFT finished it. No distortion of lower symmetry was looked for, except any that an order of spins or orbitals brings, so the crystal may be unstable against one.", "The values with spin–orbit coupling rest on a further run, with no atom moved and the spins started along c. All the others leave it out. In our tests on six compounds, our DFT code and VASP differed by 0.01 eV per atom on average in the coupling's effect on the formation energy.", "The hull is built from a list of measured and predicted phases of these elements, in the same method. Most of those were relaxed by a learned potential and then loosely by DFT, which in a few left the potential's cell as it was.", "In our tests the cohesive energies of 22 transition metals missed by 0.4 eV per atom on average, and a compound carries its elements' errors in proportion.", "The states at the Fermi level are averaged over about 0.1 eV.", "A label such as Pt1 counts that element's sites, in the structure's order.", "The formation energy is relative to bcc Ta, antiferromagnetic bcc Cr and fcc Pt.", "Our list of phases has no other structure of this formula, so none was compared.", "r²SCAN puts the magnetic metals Cr, Fe and Co too low in energy beside many of their compounds, so one that has been made can seem unstable, most of all where that element is among its competing phases. In our tests, the formation energies of CoSb, Co₂P, Zr₂Co, HfCo₂, FeGe, FeSi and Cr₃Si lay about 0.1 to 0.2 eV per atom above measured ones, but those of Pt's alloys with Cr or Fe (CrPt₃, FePt, FePt₃ and Fe₃Pt) lay about as far below.", "r²SCAN can give a metal moments that are too large, or that the real one lacks, and can choose the wrong order."], "structure": {"cell": {"a": 3.862, "b": 7.692, "c": 11.73}, "sites": [["Ta", "2a", 0, 0, 0], ["Cr", "4i", 0, 0, 0.3376], ["Pt", "4h", 0, 0.2336, 0.5], ["Pt", "4j", 0.5, 0, 0.1628], ["Pt", "8l", 0, 0.2574, 0.1651]], "relaxed_in": "r²SCAN", "before_relaxation": {"source": "a calculated one from the Alexandria database", "space_group": "Immm", "cell": {"a": 3.929, "b": 7.522, "c": 11.898}, "sites": [["Ta", "2a", 0, 0, 0], ["Cr", "4i", 0, 0, 0.3293], ["Pt", "4h", 0, 0.2204, 0.5], ["Pt", "4j", 0.5, 0, 0.1587], ["Pt", "8l", 0, 0.2637, 0.1637]]}}, "values": {"formation_energy_eV_per_atom": -0.437, "energy_above_hull_meV_per_atom": 92, "cohesive_energy_eV_per_atom": 5.93, "band_gap_eV": 0.0, "states_at_fermi_level_per_eV_per_atom": 0.43, "unenhanced_sommerfeld_coefficient_mJ_per_K2_per_mol_of_atoms": 1.01, "density_g_per_cm3": 17.59, "volume_Å3_per_atom": 15.84, "magnetic_order": "antiferromagnetic", "kind_of_order_is_decided_in_this_method": true, "net_moment_μB_per_formula_unit": 0.0, "formation_energy_with_spin_orbit_eV_per_atom": -0.414, "band_gap_with_spin_orbit_eV": 0.0, "states_at_fermi_level_with_spin_orbit_per_eV_per_atom": 0.47, "dimensions_of_bonding": 3, "is_polar": false, "nearest_neighbours_Å": {"Cr–Pt": 2.62, "Ta–Pt": 2.72}, "neighbours": {"Ta": "12 Pt (4 at 2.72, 4 at 2.77 and 4 at 2.82 Å) [cuboctahedron]", "Cr": "10 Pt at 2.62 to 2.83 Å", "Pt1": "2 Cr at 2.62 Å, 6 Pt (4 at 2.74 and 2 at 2.80 Å) and 2 Ta at 2.82 Å", "Pt2": "2 Ta at 2.72 Å, 8 Pt (2 at 2.75, 4 at 2.77 and 2 at 2.80 Å) and 2 Cr at 2.82 Å [cuboctahedron]", "Pt3": "3 Cr (2 at 2.69 and 1 at 2.83 Å), 7 Pt at 2.74 to 2.78 Å and 1 Ta at 2.77 Å"}, "shortest_distances_of_other_pairs_Å": {"Cr–Cr": 3.81, "Ta–Ta": 3.86, "Ta–Cr": 3.96}, "lowest_mixture_of_other_formulas": [{"formula": "TaCrPt6", "space_group": "P4/mmm", "share_of_atoms": 0.727, "formation_energy_eV_per_atom": -0.573, "structure_is_from": "Alexandria"}, {"formula": "CrPt2", "space_group": "I4/mmm", "share_of_atoms": 0.273, "formation_energy_eV_per_atom": -0.413, "structure_is_from": "our own calculations"}], "energy_above_that_mixture_meV_per_atom": 92}, "run_times": {"relaxation_and_ground_state": ["The learned potential PET-OMat, first guess at the structure, which DFT may not use (11 atoms): 15 s on 4 vCPUs (AMD EPYC).", "Our DFT code, r²SCAN single point, 2 runs (11 atoms): 20 s (48 k-points, spin-polarised) and 31 s (288 k-points, light settings) on 4 vCPUs (Intel Xeon).", "Our DFT code, r²SCAN single point, 12 runs (spin-polarised): from 9 s (11 atoms, 384 k-points, light settings) to 88 s (22 atoms, 270 k-points) on 16 vCPUs, summing to 7.8 min.", "Our DFT code, r²SCAN relaxation, 4 runs (spin-polarised): from 33 s (11 atoms, 288 k-points, 6 steps) to 63 s (22 atoms, 120 k-points, 6 steps) on 16 vCPUs (Intel Xeon), summing to 3.3 min.", "Our DFT code, r²SCAN single point with band energies (22 atoms, 270 k-points, bands at 120 k-points, spin-polarised): 1.8 min on 16 vCPUs (Intel Xeon).", "Our DFT code, r²SCAN single point with density of states (22 atoms, 64 k-points, 512-point k-mesh for the density of states, spin-polarised): 2.1 min on 16 vCPUs (Intel Xeon).", "Our DFT code, r²SCAN+SOC single point with density of states (22 atoms, 64 k-points, 512-point k-mesh for the density of states): 5.3 min on 16 vCPUs (Intel Xeon).", "Together these used 5.5 vCPU-hours."]}}